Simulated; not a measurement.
{"formula": "UPt", "space_group": "Cmcm", "property": "electric field gradients and quadrupole couplings", "method": {"name": "r²SCAN", "program": "dft", "known_error": "These runs use the DFT code's usual PAW data, as the ground state did."}, "notes": ["The gradients are for atoms at rest. Vzz is the tensor's principal value of largest size.", "Spin–orbit coupling is left out, which can move the gradients at and beside U and Pt. In our tests it moved some heavy elements' by next to nothing, and Bi's in Bi₂Se₃ by over half.", "We haven't compared a gradient at Pt with measurement, so the known error doesn't cover it.", "The gradients are those of the magnetic state, whose order, uneven filling of the orbitals or slight distortion can give a site a gradient or an asymmetry that the structure's symmetry forbids. Where it makes a site's atoms differ, the largest is given.", "The remaining notes are on the crystal's structure and ground state.", "A partly filled 5f shell has several states in r²SCAN, and a calculation can end in one that is up to 0.1 eV per atom above the lowest, with another gap and another ranking of the magnetic orders. In our tests, r²SCAN's volumes for metals with moments on uranium ran from 4% too small to 7% too large. An order of the 5f electrons can distort a crystal far more here than it really does: in our tests it strained a cubic one by 3.5%.", "DFT can miss strong correlation in the 5f bands of uranium, so the real states at the Fermi level may be quite different.", "r²SCAN can give a metal moments that are too large, or that the real one lacks, and can choose the wrong order."], "caution": "Some of these results are doubtful; see the notes after them.", "values": {"sites": {"U": {"Vzz_1e21_V_per_m2": null}, "Pt": {"Vzz_1e21_V_per_m2": 12.9, "asymmetry": 0.05, "Vzz_axis": "along a"}}}, "structure": {"cell": {"a": 3.941, "b": 10.724, "c": 4.334}, "sites": [["U", "4c", 0, 0.1339, 0.25], ["Pt", "4c", 0, 0.4037, 0.25]], "relaxed_in": "r²SCAN", "starting_structure": "a calculated one from the Materials Project"}, "ground_state": {"method": "r²SCAN", "program": "dft", "energy_above_hull_meV_per_atom": 0, "magnetic_order": "antiferromagnetic"}, "notes_on_the_results": {"notes": ["In 10²¹ V/m², Vzz comes out as +5.52 (asymmetry 0.94) at U. That isn't given as a value, since the f shell may be partly filled, and this calculation can't be relied on for which of its orbitals are filled.", "By Löwdin's projections in the DFT code, Pt's d orbitals hold 8.81 electrons, and dxy + dx²−y² − (dxz + dyz)/2 − dz² is −0.02, with z along the axis of Vzz. These counts move charge from anions to cations, so they compare only between sites with like neighbours, and to about 0.03 electron. A positive imbalance makes Vzz more positive, but uneven p orbitals, which aren't counted, often outweigh it.", "The gradient at Pt is what is left of large parts that cancel.", "Where the asymmetry is near 1, Vzz's sign and axis say little.", "The remaining notes are on the crystal's structure and ground state.", "The crystal's relaxation began in space group P2_1 with 16 atoms in the primitive cell, and ended within 0.03 Å of the higher symmetry of space group Cmcm.", "The ground state's moments on uranium are the spins alone, without the orbital moments that spin–orbit coupling brings. The real moments on uranium, and their order, may be quite different, and in many such metals they vanish."]}, "run_times": {"this_property": ["r²SCAN single point with electric field gradients (16 atoms, 512 k-points, spin-polarised): 3.4 min on 16 vCPUs (Intel Xeon).", "r²SCAN single point with electric field gradients on a coarser k-mesh as a check (16 atoms, 280 k-points, spin-polarised): 4.0 min on 16 vCPUs (Intel Xeon).", "r²SCAN single point (16 atoms, 280 k-points, spin-polarised): 3.0 min on 16 vCPUs (AMD EPYC).", "Together these used 2.8 vCPU-hours."]}}